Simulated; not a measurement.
{"formula": "Y2VO5", "space_group": "C2/c", "property": "dielectric response", "method": {"name": "r²SCAN+U (U = 1 eV on V) finite displacements for the vibrations and the Born charges, by forces and Berry phases, and HSE06 perturbation theory for the electronic permittivity, at 0 K, in its magnetic order", "program": "dft", "known_error": "In our tests of this method on magnetic insulators in which HSE06 gave a value, most of them with a U, the electronic permittivity was typically 5% from the measured one (12 crystals, whose mean errors reached 10%), and the static one typically 7% (15, many measured at room temperature, whose mean errors reached 21%)."}, "notes": ["Perturbation theory here doesn't take r²SCAN with spin, so the electronic permittivity is HSE06's, on the same structure.", "The indices and the reflectance, at normal incidence, hold well below the gap and above the vibrations, and the polarisability is by Clausius and Mossotti's relation. A single permittivity is a mean over directions, and the single index and the reflectance follow from the mean electronic permittivity. The principal indices are listed lowest first, and the birefringence is their spread.", "Tensors have x along a and y in the plane of a and b, and a Born tensor is that of the atom at its site's listed position, with a row for each direction of the field. An element's sites are numbered in the structure's order.", "The listed frequencies are harmonic, at Γ and transverse, with each degenerate set given once. Stability away from Γ wasn't calculated.", "The remaining notes are on the crystal's structure and ground state.", "r²SCAN+U can choose the wrong magnetic order, or give one to a crystal that really has none.", "A U can give moments to a compound with one d electron that really has none, as it does the metal SrVO₃, and VO₂, whose ions really pair."], "caution": "Some of these results are doubtful; see the notes after them.", "structure": {"cell": {"a": 15.082, "b": 6.828, "c": 10.26, "beta": 121.75}, "sites": [["Y", "8f", 0.0326, 0.2396, 0.4557], ["Y", "8f", 0.1339, 0.1417, 0.8328], ["V", "8f", 0.1856, 0.4038, 0.3102], ["O", "8f", 0.0202, 0.1036, 0.903], ["O", "8f", 0.078, 0.515, 0.1473], ["O", "8f", 0.1115, 0.191, 0.3084], ["O", "8f", 0.194, 0.1596, 0.6674], ["O", "8f", 0.2064, 0.4298, 0.9576]], "relaxed_in": "r²SCAN+U (U = 1 eV on V)", "starting_structure": "a calculated one from the Materials Project"}, "values": {"static_permittivity": 15.1, "electronic_permittivity": 3.79, "ionic_permittivity": 11.3, "refractive_index": 1.95, "principal_refractive_indices": [1.918, 1.926, 1.995], "birefringence": 0.077, "reflectance_below_the_gap": 0.103, "electronic_polarisability_Å3_per_formula_unit": 12.9, "static_permittivity_tensor": [[13.7, 0, 2.5], [0, 14.4, 0], [2.5, 0, 17.2]], "electronic_permittivity_tensor": [[3.88, 0, 0.13], [0, 3.68, 0], [0.13, 0, 3.81]], "born_charges_e": [{"site": "Y1", "mean": 3.94, "tensor": [[3.87, -0.15, 0.3], [0.02, 3.55, -0.45], [-0.21, -0.09, 4.39]]}, {"site": "Y2", "mean": 3.99, "tensor": [[4.15, 0.34, -0.26], [0.32, 4.14, 0.17], [0.37, -0.1, 3.69]]}, {"site": "V", "mean": 3.98, "tensor": [[4.4, 0.11, 0.56], [-0.02, 3.39, 0.32], [0.59, 0.21, 4.16]]}, {"site": "O1", "mean": -2.56, "tensor": [[-3.14, 0.25, 0.42], [0.3, -2.18, -0.17], [0.42, 0.13, -2.36]]}, {"site": "O2", "mean": -2.25, "tensor": [[-1.53, -0.14, -0.83], [-0.07, -2.18, 0.54], [-0.92, 0.66, -3.05]]}, {"site": "O3", "mean": -2.35, "tensor": [[-2.31, -0.87, 0.09], [-0.82, -2.85, 0.11], [0.11, 0.11, -1.9]]}, {"site": "O4", "mean": -2.42, "tensor": [[-4.05, 0.53, -0.23], [0.59, -1.3, 0.14], [-0.14, 0.02, -1.9]]}, {"site": "O5", "mean": -2.33, "tensor": [[-1.39, -0.28, -0.04], [-0.2, -2.57, 0.61], [-0.2, 1.09, -3.03]]}], "infrared_active_frequencies_cm-1": [60, 90, 98, 110, 136, 139, 146, 151, 168, 189, 192, 202, 206, 224, 227, 243, 249, 262, 272, 277, 278, 284, 305, 308, 327, 331, 341, 353, 367, 382, 388, 421, 424, 444, 478, 509, 550, 596, 618, 679, 714, 737, 758, 793, 798], "permittivity_that_each_adds": [0.25, 0.08, 0.03, 0.11, 0.5, 0.17, 0.18, 0.18, 0.48, 1.11, 0.58, 0.0, 0.22, 1.54, 0.02, 0.05, 0.7, 0.55, 0.07, 0.04, 0.07, 0.11, 0.03, 1.22, 0.14, 0.4, 0.22, 0.07, 0.11, 0.34, 0.01, 0.0, 0.05, 0.04, 0.0, 0.65, 0.18, 0.43, 0.0, 0.01, 0.12, 0.09, 0.17, 0.06, 0.0], "other_optical_frequencies_cm-1": [74, 102, 104, 113, 124, 135, 146, 148, 153, 173, 174, 176, 177, 197, 200, 209, 233, 235, 242, 265, 270, 279, 283, 287, 305, 307, 329, 334, 348, 349, 361, 372, 380, 389, 425, 426, 437, 452, 536, 571, 667, 685, 701, 730, 740, 806, 811, 813], "highest_polar_longitudinal_frequency_cm-1": 880}, "ground_state": {"method": "r²SCAN+U", "program": "dft", "energy_above_hull_meV_per_atom": 68, "magnetic_order": "ferromagnetic", "kind_of_order_is_decided_in_this_method": false}, "notes_on_the_results": {"notes": ["Of the 11.3 that the ions add to the mean permittivity, 1.54 comes from the vibration at 224 cm⁻¹ (kinetic energy 52% O, 27% Y and 21% V), 1.22 from that at 308 cm⁻¹ (86% O) and 1.11 from that at 189 cm⁻¹ (46% O, 32% Y and 23% V). The lowest vibration that adds 0.1 or more is at 60 cm⁻¹ (62% Y and 29% O), and adds 0.25. The polar vibrations' mean frequency, weighted by what each adds and taken over inverse squares, is 196 cm⁻¹.", "The lowest optical vibration's kinetic energy is 62% Y and 29% O, and the highest one's 73% O and 26% V.", "Where the gap without exact exchange is narrow or closed, as it is here, HSE06's electronic permittivity can be far off.", "The structure's symmetry forbids piezoelectricity.", "For comparison, the crystal was relaxed again and calculated wholly in PBEsol, with a U of 2.4 eV on V. Its volume there is 1.7% smaller. That gives a mean electronic permittivity of 4.47 and a static one of 15.8, with the lowest vibration at 58 cm⁻¹. That relaxation, and any run in PBEsol with phonons or Berry phases, count in this record's times, but not in its values.", "The remaining notes are on the crystal's structure and ground state.", "The magnetic order is undecided, since the lowest states are too close to rank with confidence.", "The gap depends on the order: in r²SCAN+U and on the same k-points, another state, with opposed spins and no net moment, has a gap that is 0.10 eV wider."]}, "run_times": {"this_property": ["r²SCAN+U finite-difference Γ-point phonons with their ground state (32 atoms, 60 k-points, spin-polarised): 62 min on 16 vCPUs (Intel Xeon).", "r²SCAN+U single point with Berry-phase polarisation, 49 runs (32 atoms, 6×6×6 k-mesh, spin-polarised): 5.5 to 17 min each on 32 vCPUs, summing to 7.4 h.", "HSE06 single point (32 atoms, 24 k-points, spin-polarised): 11 min on 16 vCPUs (AMD EPYC).", "HSE06 DFPT permittivity and Born charges with their ground state (32 atoms, 24 k-points, spin-polarised): 2.2 h on 32 vCPUs (AMD EPYC).", "PBEsol+U single point, 2 runs (32 atoms, 24 k-points, spin-polarised): 28 to 30 s each on 4 vCPUs (AMD EPYC).", "PBEsol+U single point (32 atoms, 96 k-points, spin-polarised): 56 s on 16 vCPUs (AMD EPYC).", "PBEsol+U search for the lowest filling of the orbitals (32 atoms, 12 k-points, spin-polarised, light settings): 6.2 min on 4 vCPUs (AMD EPYC).", "PBEsol+U relaxation (32 atoms, 24 k-points, spin-polarised, 7 steps): 49 s on 16 vCPUs (AMD EPYC).", "PBEsol+U single point with band energies, 3 runs (32 atoms, 96 k-points, spin-polarised): from 31 s (bands at 15 k-points) to 39 s (bands at 66 k-points) on 16 vCPUs (AMD EPYC), summing to 1.7 min.", "PBEsol+U DFPT Γ-point phonons, permittivity and Born charges with their ground state (32 atoms, 60 k-points, 96-point k-mesh for the field's response in a reduced basis, spin-polarised): 41 min on 32 vCPUs (AMD EPYC).", "Together these used 349 vCPU-hours."]}}